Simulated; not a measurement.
{"formula": "InGa3O6", "space_group": "P-1", "property": "point defect", "of": {"defect": "interstitial In"}, "method": {"name": "HSE06 supercell at one k-point, with the atoms held where r²SCAN left them after a search in PBEsol, and corrected for its size", "program": "VASP 6.6.1, with our DFT code for the band gap and the permittivities, and pydefect 0.10.1 for the correction", "known_error": "This sort of defect wasn't checked systematically, but donors' levels deeper than 0.1 eV were 0.3 eV from measured ones on average, and anion vacancies' 0.5 eV."}, "notes": ["Charges from +3 to +1 were calculated, in a supercell of 80 atoms whose images lie 9.7 Å apart. There, at one mean-value k-point, away from Γ, VASP relaxed six defect structures with PBEsol, and then, with r²SCAN, the best at each charge that the defect held. A relaxation stops, often at its first step in the second functional, once it is predicted to gain under 4 meV more in the first or 8 meV in the second, and that gain is counted. One that runs out of steps may have up to 50 meV left. The size correction (after Kumagai and Oba) uses a static permittivity of 9.4 to 12.1 by axis.", "Each charge's spin was chosen in PBEsol, at a k-point that splits degenerate levels, so a higher one may be the true one. Only its likeliest places were calculated, so a lower one may have been missed. Only the nearest neighbours are listed, so longer bonds may be left out.", "The remaining notes are on the crystal's structure and ground state.", "The gap in r²SCAN is typically 20 to 30% too narrow, by our tests."], "caution": "Some of these results are doubtful; see the notes after them.", "structure": {"cell": {"a": 6.289, "b": 6.498, "c": 6.677, "alpha": 72, "beta": 61.95, "gamma": 75.79}, "sites": [["In", "2i", 0.0768, 0.3118, 0.195], ["Ga", "2i", 0.1081, 0.1729, 0.7089], ["Ga", "2i", 0.4052, 0.8117, 0.2941], ["Ga", "2i", 0.4222, 0.6883, 0.8169], ["O", "2i", 0.0628, 0.6664, 0.0614], ["O", "2i", 0.1295, 0.9665, 0.2635], ["O", "2i", 0.2392, 0.3233, 0.4042], ["O", "2i", 0.3013, 0.6778, 0.6035], ["O", "2i", 0.3683, 0.0101, 0.7688], ["O", "2i", 0.4555, 0.3527, 0.9321]], "relaxed_in": "r²SCAN", "starting_structure": "an ordered model of a disordered alloy, made by putting other elements into a structure from the Materials Project or the Crystallography Open Database and relaxing it with the learned potential PET-OMat"}, "values": {"host_band_gap_eV": 3.76, "stable_charges": [3, 2, 1, 0], "further_charges_may_be_stable": true, "transition_levels": [{"charges": "+3/+2", "above_valence_band_eV": 3.08, "below_conduction_band_eV": 0.68}, {"charges": "+2/+1", "above_valence_band_eV": 3.4, "below_conduction_band_eV": 0.36}, {"charges": "+1/0", "above_valence_band_eV": 3.73, "below_conduction_band_eV": 0.03, "kind": "shallow donor"}]}, "ground_state": {"method": "r²SCAN", "program": "our DFT code", "energy_above_hull_meV_per_atom": 12, "magnetic_order": "none"}, "notes_on_the_results": {"notes": ["VASP then ran HSE06 on four of the defect's structures and on the perfect cell, with the atoms held. Those are the states that were stable in r²SCAN or might become so, and the hybrid hasn't tested any other charge. The valence-band top is the perfect cell's highest level, moved by r²SCAN's step from its k-point to the true top, and the gap of 3.8 eV is HSE06's by our DFT code.", "As the Fermi level rises through the gap, the defect's charge goes from +3 to +2, then +1, then 0. (+3/+2) lies 3.08 eV above the valence-band top and 0.68 eV below the conduction-band bottom. (+2/+1) lies 3.40 eV above the valence-band top and 0.36 eV below the conduction-band bottom. (+1/0) is shallow: no supercell had that charge, and a hydrogen-like model with a calculated band mass of 0.25 free-electron masses binds it by roughly 0.03 eV. No negative state was found to be stable in the gap.", "Counting from the valence-band top, the study from r²SCAN's energies, in the same gap, has (+3/+2) at 2.76 eV; (+2/+1) unsettled at 3.56 eV; (+1/0) shallow, about 0.03 eV from the conduction-band bottom by a hydrogen-like model. That study's energy at a charge of +2 isn't plain r²SCAN's, whose self-interaction tends to spread a carrier. The trapped electron's energy is taken from its orbital, as calculated in the same structure without that carrier. Not all of that study's levels are settled.", "At a charge of +3, it has 4 O at 1.98 to 2.16 Å, and 2 Ga atoms have moved 0.6 to 0.8 Å away from it. At a charge of +2, with one unpaired electron and 45% of the atoms' spin on one In and one O, it has 4 O at 2.08 to 2.22 Å. At a charge of +1, it has 4 O at 2.20 to 2.46 Å and 1 Ga at 2.64 Å, and one O atom has moved 1.1 Å away from it.", "With self-interaction taken out, the study in r²SCAN traps an electron 1.00 eV from the conduction-band bottom, at a charge of +2. Methods can differ by half an eV or more on such a carrier, even on one structure.", "No run was made at a charge of 0, so a deeper state there isn't ruled out. No run was made at a negative charge, since the search stops where PBEsol shows no level of the defect's own for more electrons, so such a state isn't ruled out.", "A shallow level's depth isn't the hybrid's own, since the model takes its mass and permittivity from the study in r²SCAN. HSE06 often makes so wide a gap too narrow, by a few tenths of an eV or, in the widest, by over 2 eV, so levels may lie further from one edge or both than is given, and one just inside the true gap may be missed."]}, "run_times": {"this_property": ["Our DFT code, r²SCAN single point (20 atoms, 48 k-points): 10 s on 4 vCPUs (AMD EPYC).", "Our DFT code, HSE06 single point with band energies (20 atoms, 48 k-points, bands at 3 k-points): 2.9 min on 16 vCPUs (AMD EPYC).", "Our DFT code, r²SCAN single point with band energies (20 atoms, 100 k-points, bands at 4 k-points): 9 s on 16 vCPUs (AMD EPYC).", "Our DFT code, r²SCAN DFPT Γ-point phonons, permittivity and Born charges with their ground state (20 atoms, 80 k-points, 80-point k-mesh for the density and further k-points of its own for the field's response): 2.5 min on 16 vCPUs (AMD EPYC).", "pydefect, finite-size charge corrections, 19 runs: 2 to 6 s each on 4 vCPUs, summing to 59 s.", "Its runs, timed or not, include those on the perfect crystal, and the semilocal search for the defect's structures."]}}